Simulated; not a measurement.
{"fragment": "SiH2F2", "formula": "SiH2F2", "face": "MnP-type RhSi(011)", "about": "Part of a network of reactions for the thermal atomic layer deposition of RhSi on itself. The slab was cut from the crystal at rev-vdW-DF2's lattice (a = 5.570, b = 3.107, c = 6.393 Å), and is 7.0 Å thick, with its lowest 50% of atoms held and Si outermost. In rev-vdW-DF2 it had the lowest surface energy of 38 endings of 9 low-index faces that aren't polar, each in its smallest cell, at chemical potentials midway between those of the film's equilibria with its two neighbouring solids. In rev-vdW-DF2's tests of this slab with Cl, CO and an adatom, a finer k-mesh than the energies' moved an energy of adsorption by up to 0.02 eV (1.2%), and more held layers by 0.05 eV (3.8%), where the percentages are of those energies' mean size. The film is taken to be this form of the crystal, though it may grow in another, or be amorphous.", "method": "Plane-wave PAW DFT. rev-vdW-DF2 made the structures and vibrations, from starts that learned potentials proposed, and r²SCAN+rVV10, optB88-vdW and RPBE are single points on those structures. optB88-vdW is close kin to rev-vdW-DF2, so their agreement shows little, and RPBE has no dispersion, so it binds large fragments too weakly. A star marks what is adsorbed. Each fragment is alone in its cell on a clean face, where a film that grows is crowded and rough. Energies are electronic, with no zero-point energy unless they say so. The slab is Rh48Si48, with its lowest 48 atoms held, in a cell of 1.58 nm² by 25 Å, with a dipole correction. Its k-mesh is 2×2 shifted for structures and 2×2 shifted for energies, which are extrapolated from a Gaussian smearing of 0.2 eV. Each energy had a search for lower electronic states. rev-vdW-DF2's also tested for a magnet, and the other methods have spin only where it found one. Free molecules and solids were relaxed in rev-vdW-DF2 too, in cells and meshes of their own, and each method has one cutoff for them and the slab. Atoms count as bonded within 1.22 times the sum of their covalent radii plus 0.1 Å, and hollows of different stacking aren't told apart. Wavenumbers are with the slab held still, so by the reduced mass the stretch of a bond to one of its atoms is too low, by up to about half where that atom is much the lighter.", "search": "The learned potential PET-MAD relaxed 112 starts, which were made by bringing the free molecule down onto the face, and as that could put its centre on the slab, 48 more that were docked. It then tried 64 changes to the lowest. Another learned potential relaxed 144 more starts. DFT relaxed 5 of the proposed structures.", "known_errors": ["Against 9 binding energies of H, O and small molecules on Ru, Rh and Ir, derived from measurements, the mean absolute error was 0.33 eV (29% of the mean size) in rev-vdW-DF2, 0.49 (43%) in r²SCAN+rVV10, 0.33 (29%) in optB88-vdW and 0.29 (25%) in RPBE. In rev-vdW-DF2, all of them were too strong. RPBE's error is mostly that of NH₃ and two alkanes, which it binds too weakly or not at all. In rev-vdW-DF2, 7 differences between them of over 0.2 eV (0.61 on average) were 25% off, and 100% had the right sign. So rev-vdW-DF2 missed our pass mark (0.2 eV and 25%, with differences under 50% off and 85% right in sign). Trends between faces are barely tested. No measured case had a halogen, a precursor or a large ligand, or was on Mo or a compound.", "A random 75 early fragments were searched again, about three times as hard and from another seed. In rev-vdW-DF2 that found a state over 0.1 eV lower (3% of a mean formation energy) in 6 of them, by at most 0.8 eV. The larger ones among them had had about 50 to 65 starts on PET-MAD, where later ones have 112."], "first_starts_that_became_something_else_on_PET-MAD": {"SiHF2* + H*": 1}, "adsorption_energy_eV": {"reaction": "SiH2F2(g) → SiH2F2*", "rev-vdW-DF2": -0.54, "r²SCAN+rVV10": -0.67, "optB88-vdW": -0.5, "RPBE": 0.06, "range": "0.73 eV, 165% of their mean size (0.17 eV without RPBE)", "signs": "differ, but only by RPBE's"}, "formation_energy_eV": {"reaction": "2 HF(g) + SiH4(g) → SiH2F2* + 2 H2(g)", "rev-vdW-DF2": -3.02, "r²SCAN+rVV10": -3.28, "optB88-vdW": -3.09, "RPBE": -2.16, "range": "1.12 eV, 39% of their mean size (0.26 eV without RPBE)", "signs": "agree"}, "desorption": {"about": "Whole, by detailed balance with an ideal gas, assuming that every collision sticks with no barrier, on 15 sites a nm². It may react sooner. The adsorbate's atoms vibrate harmonically on a rigid slab, with imaginary modes and those under 50 cm⁻¹ raised to that, which understates the entropy of what is loosely bound.", "°C": [200, 300, 400], "rev-vdW-DF2_zero_point_change_on_adsorbing_eV": -0.02, "free_energy_of_adsorption_at_10_Pa_eV": {"rev-vdW-DF2": [0.63, 0.87, 1.1], "r²SCAN+rVV10": [0.5, 0.74, 0.98], "optB88-vdW": [0.67, 0.91, 1.15]}, "log10_rate_constant_per_s": {"rev-vdW-DF2": [10.7, 11.6, 12.2], "r²SCAN+rVV10": [9.3, 10.5, 11.2], "optB88-vdW": [11.1, 11.9, 12.5], "range": [1.8, 1.4, 1.3]}, "unbound_at_this_structure_or_too_weakly_bound_for_a_rate_in": ["RPBE"]}, "in_rev-vdW-DF2": {"bonded": "Si to 1 Rh; H to 1 Rh", "bonds_to_the_slab_Å": {"Si2–Rh(s)": [2.41], "H4–Rh(s)": [1.66]}, "own_bonds_Å": {"F1–Si2": 1.62, "Si2–H3": 1.49, "Si2–H4": 1.83, "Si2–F5": 1.62}, "bader_charge_e": -0.03, "bader_charges_e": {"F1": -0.86, "Si2": 2.58, "H3": -0.65, "H4": -0.24, "F5": -0.87}, "work_function_eV": {"clean": 4.84, "with_it": 5.24}, "d_band_centre_of_the_bonded_atoms_when_clean_eV": -2.07, "largest_move_of_a_slab_atom_Å": 0.32, "wavenumbers_cm-1": "46 54 70 134 163 300 333 473 731 772 787 834 852 1751 2112", "poses_and_their_eV_above_it_on_the_structures_mesh": [["Si to 1 Rh; H to 1 Rh", 0.0], ["Si to 1 Rh and 1 Si; H to 1 Si; H to 1 Rh", 0.01], ["F to 1 Si; Si to 1 Rh and 1 Si; H to 1 Rh", 0.05], ["H to 1 Rh", 0.24]], "structure_Å": "F1 0.00 0.00 3.05; Si2 -0.95 0.64 1.90; H3 -0.61 2.09 1.92; H4 -1.22 -0.99 1.12; F5 -2.44 0.54 2.52; Rh(s) -0.45 -0.38 -0.22"}, "doubts": ["Some of these results are doubtful; see the notes after them."], "notes_on_the_results": {"doubts": ["In DFT 1 of its 5 starts didn't stay whole, and the lowest of those became SiHF2* + H*, so this minimum may be a high and short-lived one, whose energy is no guide to how strongly the face binds it."]}, "run_times": ["a search for a fragment's poses with the learned potential PET-MAD (101 atoms): 676 s on 16 vCPUs (Intel Xeon).", "relaxations with a learned potential, and not DFT (101 atoms): 18 s on one shared H100.", "rev-vdW-DF2 relaxation of a slab, 6 runs (96 to 101 atoms): 34 to 325 s each on 16 vCPUs (AMD EPYC, Intel Xeon).", "rev-vdW-DF2 single point on a slab, with a search for lower electronic states, 4 runs (96 to 101 atoms): 30 to 671 s each on 16 vCPUs (AMD EPYC, Intel Xeon).", "r²SCAN+rVV10 single point on a slab, with a search for lower electronic states, 2 runs (96 to 101 atoms): 138 to 239 s each on 16 vCPUs (AMD EPYC, Intel Xeon).", "optB88-vdW single point on a slab, with a search for lower electronic states, 2 runs (96 to 101 atoms): 26 to 40 s each on 16 vCPUs (AMD EPYC).", "RPBE single point on a slab, with a search for lower electronic states, 2 runs (96 to 101 atoms): 19 to 22 s each on 16 vCPUs (AMD EPYC).", "rev-vdW-DF2 force constants of an adsorbate by finite differences in the DFT code (101 atoms): 750 s on 16 vCPUs (Intel Xeon)."]}